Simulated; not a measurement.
{"film": "amorphous In–Si–Zn oxide (In:Si:Zn = 3:1:2)", "defect": "a proton", "series": "Protons in whole cells of amorphous oxides, from film to film", "method": "Plane-wave PAW DFT in our DFT code, at the one k-point (¼, ¼, ¼) and at the film's own fixed lattice. r²SCAN found the structures, with the middle of a smooth cutoff at 330 eV in the searches and then at 540 eV. HSE06, DD-PBE0 and HISS are single points at those structures, at 510 eV. DD-PBE0 has 1/ε∞ = 0.282 of exact exchange, by the film's calculated ε∞, and HISS is a double range-separated hybrid. An even number of electrons was relaxed without spin, and then tested for a lower magnetic state in r²SCAN, but not in the hybrids. \"HSE06, relaxed\" has each structure converged again in HSE06. The search alone was at the k-point (½, ½, ½). A site is named by the metals about its O in the perfect film. The proton was relaxed from three starts on every O, and from more on the lower ones, with no anneal of the film. The hydride was relaxed in holes throughout the cell, and again about the lowest. A minimum or a hop wasn't kept if its atoms that move over 0.5 Å are 20 or more, and form a chain across the cell, and so join their own images. A glass can relax for good when it's disturbed. So at low or limiting minima the defect was undone and the film relaxed, and any gain of over 0.05 eV was added back there, and at each minimum that is nearer to that film than to the first. That test can miss a gain, so a low site may still owe some of its depth to one. It can also find a gain that a form hadn't taken, which puts that form too high. At −1, H was also searched throughout the cell as a hydroxyl beside two electrons that metals trap, mostly by drawing two metals together as the O between them made way, or by making room for a lone pair on any Sn, Sb or Ge. That search was at (¼, ¼, ¼), and passed over any form whose undoing left the glass itself lower. Each such form has its own correction for images. It had no hops, so how fast it arises is unknown. Hops between those minima were then tried in rounds, the likeliest to carry the flow first, by nudged elastic bands or from guessed saddles, and each saddle was converged and relaxed down both sides. It gets the lesser of their gains, and lies no lower than either. A converged elastic band also joins its own ends, at its top, and a low one that failed to was run longer, with twice the images. A band can step over a narrow saddle or a gain, or pass through a minimum or a hop that spans the cell, and so may join its ends too low. The search paired only minima whose O lie within 3.5 Å in the perfect film, and tried at most two hops between two O. But the film can shift two O together, so a last stage also allowed pairs whose O lie further apart, and any hop that was guessed to be low. It tried those that were likely to lower the way across, in up to six rounds. The long-range barrier is the top of the lowest way that was found from a site to its own periodic image, over the cell's lowest site, without the zero-point energy. The diffusivity D is that of one defect in equilibrium on the whole periodic network, as the mean of three axes. The search aims at the lowest way in any direction, so D is often that of one channel, which repeats from cell to cell. Rates are from harmonic transition-state theory with quantum modes and no thermal expansion, times Skodje and Truhlar's tunnelling factor for a parabolic barrier. A prefactor is one saddle's rate divided by exp(−barrier/kT), so it includes the zero-point energy, which the barrier leaves out. Every method's rate has r²SCAN's prefactor, in which any other mode within 15 cm⁻¹ of zero counts as 15. The modes are the whole cell's, at the search's settings. A site's share of the time includes its vibrations' free energy, and a rate from the lowest site counts only for that site's share. Only the sites and saddles that matter most were converged at 540 eV, and have their own hybrids and modes. The rest keep the search's energies, moved as those moved on average, though a hybrid can reorder them by a few tenths of an eV. A step's free energy is never taken as lower than that of either end. Where unconverged minima more than halved D in that way, the weightiest were converged too. A missed hop would make D too low, and a missed deeper site too high. A real film also has rarer and deeper sites than one cell, and other defects that trap, so fewer defects should move more slowly there. A formation energy has the Fermi level at the same method's conduction edge, with the atoms at rest, counts O from ½O₂ and H from ½H₂, and has Kumagai and Oba's correction for a charge's images, as the mean over the cell's converged structures at that charge. The level is the Fermi level at which the lowest forms that were found at the two charges tie, wherever they lie in the cell. It's counted from that edge, so one in the gap is negative. D at the edge is for the Fermi level at the conduction edge, if the proton freely becomes the cell's lowest hydride or, where that was searched, its lowest hydroxyl beside two trapped electrons, which are assumed not to move. It counts H's own three modes in each. A hydride can in fact hop, which may raise it by several decades where the (+1/−1) level is in the gap, while a lower form at −1 would lower it. A metal counts as bonded to O and to H within 2.65 and 2.45 Å for In, 2.15 and 1.95 Å for Si and 2.5 and 2.25 Å for Zn. A bond to O is broken or made if it passes that by 0.15 Å on both sides. Each quantity is over those cells that have it.", "film's_making": "The film is modelled by 6 cubic and periodic cells of 145 atoms, with no surface and no hydrogen of their own. They're fully oxidised (In at +3, Si at +4, Zn at +2), so no cation dopes them, and they have no carriers. A learned potential cooled each from a melt, at 30 K/ps from 1,900 to 700 K, at no pressure. Its cations began mixed at random, and cells so small can't show whether they would separate. r²SCAN relaxed the cells to zero pressure, though a cube keeps a shear stress, mostly of 1 to 2 GPa, and aged them: it put a vacancy (neutral, and +2) or a proton at each O, or a hydride beside each metal atom, relaxed, undid that and relaxed again, and kept forms that were over 0.04 eV lower with no O–O or metal–metal bond. A wider search can still find lower ones. A sputtered or ALD film isn't made so, and its structure may differ.", "known_errors": {"sites": "The following tests are of the same methods in amorphous In–Ga–Zn oxides, and not in this film. In six cells of different compositions, r²SCAN's search for the proton went on with more starts at every O and about 70% more hops, which lowered the lowest site in one, by 0.06 eV. An anneal by a learned potential, of 32 ps at up to 900 K, then led to a deeper site in two, by 0.12 and 0.18 eV (9 and 15% of the long-range barrier), or in all six, by up to 0.5, if changes that span the cell count. None of those cells was of lowered density. Some of a site's depth in a hybrid may be a gain of the film's that r²SCAN lacks. The remaining tests were of defects at single sites in such films. Forms in five compositions were relaxed again in cells eight times as large, in r²SCAN at the lower cutoff and with no new search. Some bare vacancies then gave their electrons to the band, and fell by 0.4 to 1.5 eV (30% of r²SCAN's gap or more), so the small cell can hold forms that a film wouldn't. They were all three neutral ones whose filled level lay within 0.3 eV of the conduction edge, three of 13 from there to 0.7, and seven of nine at +1 within 0.6, but none of 13 deeper forms. With electrons kept at the defect, 39 levels moved by 0.05 eV (root mean square; 4% of that gap), and 81 formation energies by 0.06, but 20 others, in which more than five atoms move over 0.5 Å, by 0.18 (15%). At the same structures, 16 r²SCAN levels differed in VASP by 0.04 eV, and 40 formation energies by 0.07 (root mean squares; 3 and 5% of the gap). From each method's conduction edge, 29 levels lay on average 0.57 eV higher in r²SCAN than in the RPA with G₀W₀'s edge, and 0.40 higher in HSE06 (19 and 14% of G₀W₀'s gap). DD-PBE0's and HISS's differed from the RPA's by 2 and 5% of it (root mean squares), though their gaps are 17% wider. Those tests were made before the hydroxyl was searched at −1. With about twice the starts its energy stayed within 0.05 eV at 17 of 24 sites, fell at six, by up to 0.3 eV (about 25% of r²SCAN's gap), and rose at one, by 0.4. A site then also starts from the whole cell's other minima, which lowered about one in eight, by a median of 0.3 eV and up to 1.2. Others may be missed by as much. In cells eight times as large, 20 forms with two electrons trapped beside one H were relaxed again too. Five of the nine whose filled level lay over r²SCAN's conduction edge or within 0.3 eV of it gave them to the band, but none of 11 deeper ones. With their electrons kept, their levels moved by 0.05 eV (root mean square; 3% of r²SCAN's gap). With the hydroxyl, 13 r²SCAN levels differed in VASP by 0.02 eV (2% of the gap), and 11 lay on average 0.57 eV over the RPA's, HSE06's 0.36 over, DD-PBE0's 0.04 under and HISS's 0.06 over (19, 12, 1 and 2% of G₀W₀'s gap). The correction for images puts its whole charge at the H, which by a model of two point charges lowers its level by about 0.02 eV.", "diffusion": "The following tests are of the same methods in amorphous In–Ga–Zn oxides, and not in this film. In six cells of different compositions, r²SCAN's search went on with more starts at every O and about 70% more hops, but within its limits on which minima it pairs. That moved the barrier by at most 0.04 eV (3%), and D at 300 °C by at most 0.4 of a decade. An anneal by a learned potential, of 32 ps at up to 900 K, then led to a deeper site in two, by 0.12 and 0.18 eV (9 and 15% of the barrier, and about a decade in D), or in all six, by up to 0.5, if changes that span the cell count. In 14 cells the lowest site and the two weightiest saddles were converged again in a cell eight times as large, in r²SCAN at the lower cutoff and with no new search. The heights of 27 saddles moved by 0.12 eV (root mean square; 9% of the mean barrier), and by up to 0.3, while 1 didn't converge. None of those cells was of lowered density. Some of a site's depth in a hybrid may be a gain of the film's that r²SCAN lacks. The remaining tests were of single hops in such films. At the full cutoff and with opposite finite differences, 12 hops' r²SCAN prefactors moved by 0.08 of a decade (root mean square; 20%), but the harmonic approximation itself wasn't tested. At the same structures, 31 r²SCAN barriers differed in VASP by 0.05 eV (root mean square; 6%). Against the RPA at the same structures, 36 barriers of defects with H were on average 12% lower in r²SCAN, and 7 to 8% in HSE06 and DD-PBE0, while HISS's scattered by 12%. For 24 of bare vacancies, the root mean square difference was 5% in HSE06 and DD-PBE0, 10% in r²SCAN and 14% in HISS."}, "lab_check": {"sites": "Nothing that this method gives for defects in this film has been checked against measurements. Against six measured amorphous oxides with Sn or Mg, HSE06's gaps were on average 31% too narrow, and HISS's and DD-PBE0's 12 and 15% off (root mean squares). What follows is of the same method in oxides of In, Ga and Zn alone. We found no measured thermodynamic level or formation energy of this defect in an amorphous film, so those and their trends with composition are unchecked. r²SCAN and HSE06 make H a shallow donor in crystalline ZnO, In₂O₃ and β-Ga₂O₃, as H or muonium is observed to be, while DD-PBE0 and HISS put its (+1/−1) level 0.3 eV under β-Ga₂O₃'s conduction edge. In dense amorphous InGaZnO₄ each method makes the lowest H⁺ stabler than the lowest H⁻ up to the conduction edge, in all eight cells, and in HSE06 no neutral atom was stable at any of 58 sites, as measured carriers and muons imply. A hydroxyl beside two trapped electrons, which was searched after that check, is stabler than the cell's lowest H⁺ at the edge in one of them in DD-PBE0 and HISS, and in none in r²SCAN or HSE06. With no bar set, H⁻'s filled level there (at the 50 or so sites where it stood out from the valence band) was on average 27% shallower in HSE06 than a measured state that grows with H but may be OH's, and 3 to 6% deeper in HISS and DD-PBE0. Five of hydrogen's harmonic wavenumbers in crystalline ZnO and In₂O₃ were 5.3% from measured ones in r²SCAN (root mean square, with the stretches' anharmonicity taken out), which just misses our bar of 5%. HSE06's gap of amorphous InGaZnO₄ is 21% under measured ones, and DD-PBE0's and HISS's are 8 to 9% over.", "diffusion": "Nothing that this method gives for defects in this film has been checked against measurements. Against six measured amorphous oxides with Sn or Mg, HSE06's gaps were on average 31% too narrow, and HISS's and DD-PBE0's 12 and 15% off (root mean squares). What follows is of the same method in oxides of In, Ga and Zn alone. For H⁺ in crystalline In₂O₃, HSE06's diffusivity at 450 °C was 6 times the measured one, within our bar of 30 times, but its activation energy was 44% (0.21 eV) too high, which misses our bar of 25%. In amorphous InGaZnO₄, HSE06's diffusivity (a geometric mean of eight cells) was off from four measured ones by a factor of 12 (from the logarithms' root mean square), within the bar of 30, being about 12 times too low at 100 °C and 19 times too high at 400. Its activation energy was 54% (0.44 eV) over the slope through those four, which misses the bar of 25%, and the other methods' were 46 to 68% over. The search was widened after the first comparison, in which HSE06 had a factor of 14 and 61%. The four are from one study, by way of a later paper's figure, of films rich in H whose ratio we took to be 1:1:1, and don't lie on one line: deuterium's slope up to 200 °C is 0.89 eV, and H's from 300 °C is 1.29. In crystalline ZnO, where we set no bar as measured slopes disagree, HSE06's diffusivity at 300 °C was about 85 times two measured ones, which traps may lower. Models of films' anneals and transistors' drift that were built on like calculations have missed their tests against measurements."}, "density_g/cm³": 5.81, "cells": 6, "the level (+1/−1) between a cell's lowest forms, with H⁻ alone at −1, from the conduction edge, in eV": {"cells": 6, "mean": {"r²SCAN": 0.9, "HSE06": 0.73, "DD-PBE0": 0.3, "HISS": 0.38, "HSE06, relaxed": 0.7}, "standard_deviation": {"r²SCAN": 0.14, "HSE06": 0.14, "DD-PBE0": 0.15, "HISS": 0.16, "HSE06, relaxed": 0.15}, "least": {"r²SCAN": 0.75, "HSE06": 0.56, "DD-PBE0": 0.12, "HISS": 0.17, "HSE06, relaxed": 0.52}, "most": {"r²SCAN": 1.15, "HSE06": 0.99, "DD-PBE0": 0.56, "HISS": 0.66, "HSE06, relaxed": 0.96}}, "the level (+1/−1) between a cell's lowest forms, with the lower of H⁻ and a hydroxyl beside two trapped electrons, from the conduction edge, in eV": {"cells": 6, "mean": {"r²SCAN": 0.69, "HSE06": 0.46, "DD-PBE0": 0.04, "HISS": 0.14, "HSE06, relaxed": 0.41}, "standard_deviation": {"r²SCAN": 0.17, "HSE06": 0.17, "DD-PBE0": 0.17, "HISS": 0.19, "HSE06, relaxed": 0.18}, "least": {"r²SCAN": 0.52, "HSE06": 0.3, "DD-PBE0": -0.12, "HISS": -0.04, "HSE06, relaxed": 0.26}, "most": {"r²SCAN": 0.97, "HSE06": 0.75, "DD-PBE0": 0.33, "HISS": 0.45, "HSE06, relaxed": 0.71}, "note": "In 2 of those cells it rests on a trap that is shallow in r²SCAN, and half or more of such forms ionised in a larger cell of an In–Ga–Zn oxide."}, "a cell's lowest formation energy at charge +1, with the Fermi level at the conduction edge, in eV": {"cells": 6, "mean": {"r²SCAN": -1.17, "HSE06": -0.99, "DD-PBE0": -0.58, "HISS": -0.73, "HSE06, relaxed": -0.95}, "standard_deviation": {"r²SCAN": 0.12, "HSE06": 0.11, "DD-PBE0": 0.11, "HISS": 0.12, "HSE06, relaxed": 0.11}, "least": {"r²SCAN": -1.34, "HSE06": -1.15, "DD-PBE0": -0.75, "HISS": -0.89, "HSE06, relaxed": -1.09}, "most": {"r²SCAN": -1.02, "HSE06": -0.86, "DD-PBE0": -0.47, "HISS": -0.61, "HSE06, relaxed": -0.81}}, "a cell's lowest formation energy at charge −1 as H⁻, with the Fermi level at the conduction edge, in eV": {"cells": 6, "mean": {"r²SCAN": 0.64, "HSE06": 0.48, "DD-PBE0": 0.02, "HISS": 0.03, "HSE06, relaxed": 0.45}, "standard_deviation": {"r²SCAN": 0.23, "HSE06": 0.24, "DD-PBE0": 0.25, "HISS": 0.26, "HSE06, relaxed": 0.24}, "least": {"r²SCAN": 0.36, "HSE06": 0.21, "DD-PBE0": -0.26, "HISS": -0.28, "HSE06, relaxed": 0.17}, "most": {"r²SCAN": 1.05, "HSE06": 0.92, "DD-PBE0": 0.48, "HISS": 0.51, "HSE06, relaxed": 0.89}}, "the long-range barrier at charge +1, in eV": {"cells": 6, "mean": {"r²SCAN": 1.24, "HSE06": 1.23, "DD-PBE0": 1.24, "HISS": 1.32, "HSE06, relaxed": 1.24}, "standard_deviation": {"r²SCAN": 0.09, "HSE06": 0.12, "DD-PBE0": 0.13, "HISS": 0.19, "HSE06, relaxed": 0.12}, "least": {"r²SCAN": 1.12, "HSE06": 1.1, "DD-PBE0": 1.08, "HISS": 1.07, "HSE06, relaxed": 1.11}, "most": {"r²SCAN": 1.35, "HSE06": 1.42, "DD-PBE0": 1.44, "HISS": 1.6, "HSE06, relaxed": 1.42}}, "D's activation energy from 100 to 400 °C, in eV": {"cells": 6, "mean": {"r²SCAN": 1.17, "HSE06": 1.17, "DD-PBE0": 1.18, "HISS": 1.24, "HSE06, relaxed": 1.18}, "standard_deviation": {"r²SCAN": 0.11, "HSE06": 0.1, "DD-PBE0": 0.1, "HISS": 0.17, "HSE06, relaxed": 0.09}, "least": {"r²SCAN": 0.96, "HSE06": 1.04, "DD-PBE0": 1.08, "HISS": 1.0, "HSE06, relaxed": 1.06}, "most": {"r²SCAN": 1.32, "HSE06": 1.3, "DD-PBE0": 1.32, "HISS": 1.5, "HSE06, relaxed": 1.3}}, "the formation energy at charge +1 at the top of the lowest way of hops across a cell, with the Fermi level at the conduction edge, in eV": {"cells": 6, "mean": {"r²SCAN": 0.07, "HSE06": 0.24, "DD-PBE0": 0.66, "HISS": 0.59, "HSE06, relaxed": 0.29}, "standard_deviation": {"r²SCAN": 0.07, "HSE06": 0.08, "DD-PBE0": 0.09, "HISS": 0.12, "HSE06, relaxed": 0.08}, "least": {"r²SCAN": -0.05, "HSE06": 0.15, "DD-PBE0": 0.57, "HISS": 0.45, "HSE06, relaxed": 0.2}, "most": {"r²SCAN": 0.15, "HSE06": 0.38, "DD-PBE0": 0.82, "HISS": 0.8, "HSE06, relaxed": 0.43}}, "log10 of D, in cm²/s, at 100 °C": {"cells": 6, "mean": {"r²SCAN": -17.4, "HSE06": -17.5, "DD-PBE0": -17.6, "HISS": -18.2, "HSE06, relaxed": -17.5}, "standard_deviation": {"r²SCAN": 1.3, "HSE06": 1.2, "DD-PBE0": 1.2, "HISS": 1.9, "HSE06, relaxed": 1.2}}, "log10 of D, in cm²/s, at 200 °C": {"cells": 6, "mean": {"r²SCAN": -14.1, "HSE06": -14.1, "DD-PBE0": -14.2, "HISS": -14.6, "HSE06, relaxed": -14.1}, "standard_deviation": {"r²SCAN": 1.0, "HSE06": 0.9, "DD-PBE0": 0.9, "HISS": 1.4, "HSE06, relaxed": 1.0}}, "log10 of D, in cm²/s, at 300 °C": {"cells": 6, "mean": {"r²SCAN": -11.9, "HSE06": -12.0, "DD-PBE0": -12.0, "HISS": -12.3, "HSE06, relaxed": -11.9}, "standard_deviation": {"r²SCAN": 0.8, "HSE06": 0.7, "DD-PBE0": 0.7, "HISS": 1.1, "HSE06, relaxed": 0.8}}, "log10 of D, in cm²/s, at 400 °C": {"cells": 6, "mean": {"r²SCAN": -10.4, "HSE06": -10.4, "DD-PBE0": -10.5, "HISS": -10.7, "HSE06, relaxed": -10.4}, "standard_deviation": {"r²SCAN": 0.7, "HSE06": 0.6, "DD-PBE0": 0.6, "HISS": 0.8, "HSE06, relaxed": 0.7}}, "log10 of D at the edge, in cm²/s, at 100 °C": {"cells": 6, "mean": {"r²SCAN": -17.4, "HSE06": -17.5, "DD-PBE0": -18.6, "HISS": -18.4, "HSE06, relaxed": -17.5}, "standard_deviation": {"r²SCAN": 1.3, "HSE06": 1.2, "DD-PBE0": 1.3, "HISS": 1.9, "HSE06, relaxed": 1.2}}, "log10 of D at the edge, in cm²/s, at 200 °C": {"cells": 6, "mean": {"r²SCAN": -14.1, "HSE06": -14.1, "DD-PBE0": -14.9, "HISS": -14.8, "HSE06, relaxed": -14.1}, "standard_deviation": {"r²SCAN": 1.0, "HSE06": 0.9, "DD-PBE0": 1.0, "HISS": 1.4, "HSE06, relaxed": 1.0}}, "log10 of D at the edge, in cm²/s, at 300 °C": {"cells": 6, "mean": {"r²SCAN": -11.9, "HSE06": -12.0, "DD-PBE0": -12.5, "HISS": -12.4, "HSE06, relaxed": -11.9}, "standard_deviation": {"r²SCAN": 0.8, "HSE06": 0.7, "DD-PBE0": 0.8, "HISS": 1.1, "HSE06, relaxed": 0.8}}, "log10 of D at the edge, in cm²/s, at 400 °C": {"cells": 6, "mean": {"r²SCAN": -10.4, "HSE06": -10.4, "DD-PBE0": -10.9, "HISS": -10.8, "HSE06, relaxed": -10.4}, "standard_deviation": {"r²SCAN": 0.7, "HSE06": 0.6, "DD-PBE0": 0.6, "HISS": 0.8, "HSE06, relaxed": 0.7}}, "r²SCAN's_energy_at_charge_+1,_over_its_cell's_mean,_by_the_metals_about_the_O_eV": {"InZn2": "-0.60, with a standard deviation of 0.21 over the 9 of 9 such O that have a value", "In2Zn": "-0.45, with a standard deviation of 0.25 over the 30 of 30 such O that have a value", "In3": "-0.31, with a standard deviation of 0.29 over the 34 of 34 such O that have a value", "In2Zn2": "-0.24, with a standard deviation of 0.36 over the 62 of 62 such O that have a value", "InZn3": "-0.22, with a standard deviation of 0.32 over the 24 of 24 such O that have a value", "In3Zn": "-0.10, with a standard deviation of 0.36 over the 82 of 82 such O that have a value", "In4": "0.04, with a standard deviation of 0.31 over the 36 of 36 such O that have a value", "SiZn2": "0.10, with a standard deviation of 0.37 over the 24 of 24 such O that have a value", "InSiZn": "0.26, with a standard deviation of 0.33 over the 76 of 80 such O that have a value", "In2Si": "0.34, with a standard deviation of 0.38 over the 55 of 67 such O that have a value", "In2SiZn": "0.44, with a standard deviation of 0.31 over the 13 of 19 such O that have a value"}}